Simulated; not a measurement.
{"formula": "MnWO4", "space_group": "P2/c", "property": "thermal expansion", "method": {"name": "the quasi-harmonic approximation to first order (Grüneisen's relation), by finite displacements in r²SCAN+U", "program": "The DFT code for the forces and stresses, with our own scripts for the phonons and their sums", "known_error": "In our test of r²SCAN on 31 insulators without moments, mostly simple and all bonded in three dimensions, the mean coefficient near 300 K was typically 9% from the measured one, and nine in ten were within 20%, while the seven whose axes were compared, all uniaxial, were typically 1 × 10⁻⁶/K off along an axis and 4 at worst, which a crystal that expands more may exceed."}, "notes": ["The phonons are frozen waves at 4 special wavevectors, in supercells of up to 48 atoms, with the crystal pulled and pushed by up to 0.8%.", "The modes and the stiffness are kept as at 0 K, so above 300 K a real crystal's coefficient usually rises further than these do.", "The full quasi-harmonic approximation, which lets the crystal soften as it swells and here, as a simplification, takes each frequency as a straight line in the strain, tends to overshoot in insulators.", "The listed modes are at the volume of 0 K, and their Grüneisen parameters are for pressure from all sides. A single mode's is less sure than a group's, above all at a low frequency.", "Left out are defects, melting and other changes of phase, and any anharmonicity beyond the modes' shift with strain.", "The spins are held in their order of 0 K at every temperature, so the change of volume as that order is lost, as in Invar, is left out too, as is their heat capacity.", "Heat's excitation of an ion's low-lying d or f levels isn't calculated, so where such levels are unequally filled the axes can be far off.", "A mean coefficient is over the directions, and at one temperature unless a range is named. The bulk moduli are Reuss's bound. Those at 0 and 300 K are the static lattice's at those temperatures' volumes, so they have only the softening that comes from swelling. The modes are grouped by frequency, and their Grüneisen parameters are weighted by heat capacity. Those, the thermal pressures and any compliances are at the volume of 0 K with zero-point motion, and the mean coefficient is the thermal pressure over three times the modulus there.", "Wavevectors q are in the reciprocal axes of the conventional cell.", "The values leave out spin–orbit coupling.", "The remaining notes are on the crystal's structure and ground state.", "In our tests on oxides of divalent Mn or Ni, the gap in r²SCAN with a U was mostly too narrow, by up to 1.8 eV.", "r²SCAN+U can choose the wrong magnetic order, or give one to a crystal that really has none."], "values": {"mean_linear_expansion_at_300_K_1e-6_per_K": 7.7, "expansion_by_axis_at_300_K_1e-6_per_K": {"a": 9.2, "b": 8.1, "c": 6.1}, "principal_expansions_at_300_K_1e-6_per_K": [3.8, 8.1, 11.3], "mean_linear_expansion_by_temperature_1e-6_per_K": {"100 K": 3.9, "200 K": 6.5, "300 K": 7.7, "400 K": 8.3, "500 K": 8.7, "700 K": 9.0, "1000 K": 9.2, "1300 K": 9.3}, "mean_linear_expansion_from_300_to_1000_K_1e-6_per_K": 8.8, "fully_quasi_harmonic_expansion_at_300_K_1e-6_per_K": 8.1, "mean_gruneisen_parameter_at_300_K": 1.17, "mean_frequency_by_third_of_the_modes_cm-1": {"lowest": 146, "middle": 316, "highest": 658}, "gruneisen_parameter_by_third_of_the_modes": {"lowest": 1.6, "middle": 0.9, "highest": 0.8}, "part_of_mean_expansion_by_third_of_the_modes_1e-6_per_K": {"lowest": 4.5, "middle": 2.1, "highest": 1.2}, "thermal_pressure_at_300_K_MPa_per_K": 3.1, "zero_point_swelling_percent_of_volume": 0.6, "volume_at_300_K_Å3_per_atom": 11.72, "density_at_300_K_g_per_cm3": 7.15, "static_bulk_modulus_GPa": 138, "bulk_modulus_at_0_K_GPa": 135, "bulk_modulus_at_300_K_GPa": 132, "heat_capacity_at_constant_pressure_at_300_K_J_per_K_mol_atoms": 18.9, "specific_heat_at_300_K_J_per_g_K": 0.375, "calculated_wavevectors": [{"at": "q = (1/4, 0, 0)", "percent_of_zone": 25.0, "modes_as_cm-1_and_gruneisen_parameter": [[38, 5.4], [51, 1.4], [86, 1.7], [91, 3.0], [131, 0.8], [149, 2.6], [171, 0.76], [174, 1.33], [179, 0.95], [195, 2.49], [195, 1.46], [211, 1.0], [242, 1.55], [260, 0.52], [266, 1.26], [279, 0.43], [284, 1.23], [293, 0.53], [299, 0.13], [333, 0.7], [345, 0.45], [375, 1.59], [402, 0.58], [418, 1.05], [449, 1.35], [463, 1.35], [506, 0.87], [544, 0.84], [579, 0.78], [655, 0.75], [667, 0.86], [683, 0.66], [754, 0.7], [853, 0.46], [857, 0.31], [873, 0.35]]}, {"at": "q = (1/4, 1/2, 0)", "percent_of_zone": 25.0, "modes_as_cm-1_and_gruneisen_parameter": [[66, 2.0], [75, 1.2], [84, 1.3], [101, 1.8], [140, 0.8], [152, 1.2], [164, 2.7], [169, 3.2], [181, 0.5], [186, 0.92], [202, 2.77], [213, 1.74], [236, 0.41], [249, 0.39], [265, 0.56], [268, 0.37], [282, 1.23], [301, 0.95], [318, 1.17], [333, 1.45], [358, 0.63], [384, 0.45], [402, 1.46], [409, 0.58], [438, 1.19], [479, 1.48], [495, 0.87], [548, 0.83], [585, 0.72], [665, 0.88], [684, 0.68], [687, 0.64], [756, 0.64], [807, 0.51], [869, 0.36], [872, 0.35]]}, {"at": "q = (1/4, 0, −1/2)", "percent_of_zone": 25.0, "modes_as_cm-1_and_gruneisen_parameter": [[87, 0.8], [87, 1.5], [97, 0.5], [110, 0.5], [125, 1.6], [131, 1.6], [169, 2.5], [173, 0.82], [190, 0.88], [197, 1.45], [207, 1.41], [210, 2.96], [228, 1.03], [234, 1.54], [259, 0.37], [271, 0.65], [285, 0.44], [317, 0.65], [320, 0.83], [346, 1.05], [346, 0.42], [356, 1.55], [404, 0.91], [417, 0.87], [439, 1.32], [447, 1.34], [531, 0.81], [536, 0.88], [612, 0.77], [651, 0.8], [691, 0.67], [714, 0.53], [749, 0.61], [821, 0.55], [853, 0.37], [866, 0.44]]}, {"at": "q = (1/4, 1/2, −1/2)", "percent_of_zone": 25.0, "modes_as_cm-1_and_gruneisen_parameter": [[86, 0.2], [97, 1.7], [101, 0.8], [125, 1.2], [128, 2.5], [137, 1.7], [156, 2.0], [156, 1.1], [197, 2.46], [203, 1.27], [209, 0.78], [217, 1.29], [220, 1.07], [252, 1.81], [265, 0.37], [269, 0.96], [293, 0.89], [298, 1.43], [330, 0.38], [334, 0.8], [364, 0.8], [373, 0.92], [393, 1.05], [404, 1.09], [453, 1.22], [457, 1.31], [525, 0.82], [528, 0.79], [606, 0.78], [637, 0.71], [682, 0.7], [717, 0.63], [752, 0.58], [808, 0.6], [851, 0.36], [873, 0.4]]}]}, "measured": ["The measured bulk modulus is 131 GPa, by diffraction under pressure, on a single crystal (quoted by Ruiz-Fuertes et al., arXiv:0911.5609, 2009).", "Measured: bulk modulus 131 GPa (single crystal, high-pressure single-crystal diffraction of Macavei and Schulz).", "Measured: density 7.1 g/cm³ (huebnerite).", "Measured: density 7.2 g/cm³.", "Measured: density 7.12 g/cm³ (huebnerite, specific gravity).", "Measured: heat capacity 124.3 J/(mol K) (298 K).", "Measured: heat capacity 29.7 cal/(mol K) (298 K).", "Measured: heat capacity 114.7 J/(mol K) (298.15 K, adiabatic calorimetry).", "Measured: linear thermal expansion coefficient 7.7 10⁻⁶/K.", "Measured: volume 11.58 Å³/atom (diffraction)."], "structure": {"cell": {"a": 4.824, "b": 5.772, "c": 5, "beta": 91.1}, "sites": [["Mn", "2e", 0, 0.1816, 0.25], ["W", "2f", 0.5, 0.6799, 0.25], ["O", "4g", 0.2483, 0.1263, 0.6048], ["O", "4g", 0.2898, 0.3969, 0.0578]], "relaxed_in": "r²SCAN+U (U = 1.7 eV on Mn and 3 eV on W)", "starting_structure": "a measured one from the Crystallography Open Database"}, "ground_state": {"method": "r²SCAN+U", "program": "dft", "energy_above_hull_meV_per_atom": 0, "magnetic_order": "antiferromagnetic"}, "notes_on_the_results": {"notes": ["As a check, a set that samples the zone more coarsely (2 special wavevectors, in supercells of up to 48 atoms) gives a mean coefficient of 7.8 × 10⁻⁶/K and a mean Grüneisen parameter of 1.18, both at 300 K. In one direction the two sets' coefficients differ by up to 1.3 × 10⁻⁶/K. Both sets were chosen from the lattice alone, since none of the learned potentials could guide the choice.", "In the coarser set of wavevectors, the Grüneisen parameters of the groups of modes differ by up to 0.04, and their mean frequencies by up to 1%.", "No mode at these wavevectors has a negative Grüneisen parameter.", "In so low a symmetry the expansion's principal directions needn't be the cell's axes. That of the lowest coefficient lies at 58° to a, 90° to b and 33° to c, and that of the highest at 32° to a, 90° to b and 57° to c. At the rate that holds at 300 K, β changes by +0.39° for each 1000 K.", "In DFT the crystal has no imaginary mode at the wavevectors that were calculated for these numbers, at the volume that it has at rest. But in the learned potential PET-OMat, which relaxes the structure in place of DFT, the crystal has an imaginary mode of 40i cm⁻¹ at rest or under a slight strain. None of the distortions that DFT tried, which a separate search in learned potentials chose and which were frozen in with nothing relaxed, lowers its energy by as much as 0.3 meV per atom. If it has a very soft mode after all, so few wavevectors miss what that adds.", "A separate calculation of its harmonic spectrum, by frozen waves, found no imaginary mode at its own wavevectors."]}, "run_times": {"this_property": ["The learned potential PET-OMat, relaxation, and quasi-harmonic phonons in supercells (12-atom unit cell): 2.7 min on 4 vCPUs (AMD EPYC).", "The learned potential PET-OMat, search for soft phonons and shears in small supercells, with nothing relaxed (24-atom unit cell, 8 irreducible q-points): 28 s on 4 vCPUs (AMD EPYC).", "The learned potential PET-MAD, search for soft phonons and shears in small supercells, with nothing relaxed (24-atom unit cell, 8 irreducible q-points): 45 s on 4 vCPUs (AMD EPYC).", "r²SCAN+U single point, 341 runs (spin-polarised): from 11 s (24 atoms, 80 k-points) to 3.0 min (48 atoms, 36 k-points) on 16 vCPUs, summing to 7.0 h.", "r²SCAN+U single point (48 atoms, 16 k-points, spin-polarised): 86 s on 4 vCPUs (Intel Xeon).", "Together these used 113 vCPU-hours."]}}